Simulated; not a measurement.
{"formula": "GaGeSe3", "space_group": "P-31m", "property": "lattice thermal conductivity", "of": {"temperature_K": 600}, "method": {"name": "the phonons' Boltzmann equation with three-phonon, four-phonon and isotope scattering, and wave-like tunnelling between branches, on forces from r²SCAN+rVV10", "program": "The DFT code, phono3py 4.13 and FourPhonon 1.3, with our own scripts for the force constants", "known_error": "In our tests near 300 K, some in PBEsol, crystals that were too anharmonic for this method or had imaginary modes came out at 0.3 to 4 times the measured value."}, "notes": ["The crystal is taken as perfectly ordered, and any mixing of its elements on one kind of site, as in a solid solution, would usually lower the conductivity, and greatly if their masses differ widely.", "Wavevectors q are in the reciprocal axes of the conventional cell."], "caution": "Some of these results are doubtful; see the notes after them.", "structure": {"cell": {"a": 6.398, "c": 6.702}, "sites": [["Ga", "2c", "1/3", "2/3", 0], ["Ge", "2e", 0, 0, 0.1751], ["Se", "6k", 0.3606, 0, 0.2487]], "relaxed_in": "r²SCAN+rVV10", "starting_structure": "a calculated one from the Alexandria database"}, "values": {"conductivity_W_per_m_K": null}, "ground_state": {"method": "r²SCAN+rVV10", "program": "dft", "energy_above_hull_meV_per_atom": 69, "magnetic_order": "none"}, "notes_on_the_results": {"notes": ["The conductivity isn't settled, since at 600 K the calculated widths of its phonons are on average 8.0% of their frequencies, and we trust this perturbation theory only up to 8%. The fitted force constants give no imaginary phonon.", "The solution itself came to 1.21 W/(m K), as a mean over directions. That and the figures below may be far off, and count as no values. In our tests, crystals that were too anharmonic mostly came out at 0.4 to 0.9 times their measured conductivities, but CuI at 4 times. The force constants were fitted to the forces in 96 randomly displaced supercells, with Born charges found by perturbation theory with r²SCAN.", "By direction, the solution came to 1.52 W/(m K) in the plane of a and b, and 0.59 along c. Across weak bonds the value is the least sure: in three layered crystals, other random supercells moved it by 11 to 24%, and the ratio of the best direction to the worst by up to 37%.", "The heat capacity is 1.72 MJ/(m³ K). In displacements as large as classical thermal motion's, the cubic forces are 24% of the harmonic ones. The strongest bonds set that figure, which says little of a loosely held atom. Over all the modes, most of which carry little heat, the phonons' widths are on average 8.0% of their frequencies. Four-phonon collisions make 11% of the scattering of those that carry the heat.", "Half of the heat is carried by phonons below 30 cm⁻¹, and nine tenths below 84, in a spectrum that reaches 324 and whose widest gap runs from 249 to 280. Half is carried by free paths of over 16 nm, in modes that hold 0.79% of the heat capacity. Half is carried by phonons that are faster than 2.4 km/s, and half by those that live longer than 4.6 ps. These medians follow whichever modes still carry the heat, so more scattering can raise them. Those figures are of the mean over directions. In the worst one, half of the heat is carried by modes that hold 0.05% of the heat capacity, and the carriers' velocities have a median component that way of 2.0 km/s, and their lifetimes a median of 37 ps. In the best, those are 0.55%, 2.2 km/s and 3.7 ps.", "By frequency, in steps of 20 cm⁻¹ from zero, the shares of the heat are 21, 37, 20, 10, 6 and 2%, with 5% above 120. By branch, counted from the lowest at each wavevector, the first 6 carry 22, 25, 32, 6, 3 and 3%, and the other 24 together 8%.", "These are the 8 modes with the largest shares of the heat on this mesh of 1,089 wavevectors, each with its number of equivalent wavevectors, its frequency, speed and lifetime, and their joint share: branch 3 at q = (1/11, 0, 1/9), ×12, 27 cm⁻¹, 4.5 km/s, 11 ps, 6.5%; branch 1 at q = (1/11, 0, 1/9), ×12, 14 cm⁻¹, 2.1 km/s, 39 ps, 5.2%; branch 3 at q = (1/11, 0, 0), ×6, 26 cm⁻¹, 4.6 km/s, 12 ps, 4.2%; branch 3 at q = (0, 0, 1/9), ×2, 14 cm⁻¹, 2.4 km/s, 98 ps, 3.6%; branch 2 at q = (1/11, 0, 1/9), ×12, 16 cm⁻¹, 2.5 km/s, 18 ps, 3.5%; branch 3 at q = (1/11, 0, 2/9), ×12, 29 cm⁻¹, 3.3 km/s, 11 ps, 3.0%; branch 2 at q = (1/11, 0, 1/3), ×12, 29 cm⁻¹, 3.7 km/s, 8.9 ps, 2.7%; branch 2 at q = (1/11, 0, 4/9), ×12, 30 cm⁻¹, 3.8 km/s, 7.9 ps, 2.6%. The modes nearest Γ also stand for the longer waves that the mesh misses, so their shares, and those of the lowest frequencies, depend on the mesh.", "It would be 11% higher without four-phonon scattering, the same with one isotope of each element, and 1% lower by relaxation times, which treat every collision as resisting the flow. Tunnelling between modes gives 18% of it, or 0.22 W/(m K), which is left out of the shares of the heat above. Our own correction for the longest sound waves, which phono3py's mesh samples poorly, gives 9% of the conductivity. In grains of 100 nm, whose walls scatter every phonon, it is 1.01 W/(m K), or 83% as much. That includes 0.22 W/(m K) of tunnelling, which was calculated again with the walls' scattering added to the modes' widths. Of the heat in those grains, tunnelling aside, half is carried below 40 cm⁻¹ and nine tenths below 91, and the lowest three branches carry 75%. With tunnelling, the conductivity within such a grain is 1.32 W/(m K) along a, 1.32 along b and 0.38 along c. Tunnelling isn't calculated again for the mean values without four-phonon scattering and with one isotope of each element, but is held at 0.22 W/(m K).", "By the fitted force constants, the lowest optical mode at Γ is 68 cm⁻¹, with 64% of its kinetic energy on Ga and 36% on Se; and the lowest mode of the waves that double the cell, at A, is 16 cm⁻¹, moving the atoms mostly perpendicular to c, with 62% of its kinetic energy on Se, 20% on Ga and 19% on Ge. Under 40 cm⁻¹ the fit can be off by tens of cm⁻¹, and can hide a weak instability. A mode can be low because its atoms are heavy, so these shares needn't show which atom is held most loosely.", "At 600 K its phonons are strongly damped. Heat then also shifts their frequencies, which is left out, and can change the value by a third or more.", "A separate calculation of its harmonic spectrum, by frozen waves, found no imaginary mode at its own wavevectors.", "The remaining notes are on the crystal's structure and ground state.", "At its size, the gap in r²SCAN+rVV10 is typically 20 to 40% too narrow, by our tests, and can be under half the real one."]}, "run_times": {"this_property": ["Drawing of randomly displaced supercells: 1 s on 4 vCPUs (AMD EPYC).", "r²SCAN+rVV10 single point, 94 runs: from 5 s (40 atoms, 6 k-points) to 42 s (50 atoms, 12 k-points) on 16 vCPUs, summing to 26 min.", "r²SCAN+rVV10 single point, 6 runs (30 atoms, 2×2×2 k-mesh): 33 to 37 s each on 4 vCPUs (Intel Xeon), summing to 3.5 min.", "r²SCAN DFPT permittivity and Born charges with their ground state (10 atoms, 5×5×5 k-mesh, 7×7×7 k-mesh for the density and further k-points of its own for the field's response): 85 s on 16 vCPUs (Intel Xeon).", "phono3py and FourPhonon, phonon Boltzmann transport with three-phonon scattering and randomly sampled four-phonon processes, after a fit of force constants to given forces (10 atoms, 1,089 three-phonon q-points): 5.0 min on 16 vCPUs (AMD EPYC).", "Together these used 9.0 vCPU-hours."]}}